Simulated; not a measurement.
{"formula": "Cs2CuNiCl6", "space_group": "I4/mmm", "property": "refractive index and optical absorption", "method": {"name": "r²SCAN+U+rVV10 by independent particles, moved to HSE06's gap, without excitons, local fields, phonons or spin–orbit coupling", "program": "dft", "known_error": "We have no test on magnets, and in our tests on 54 other crystals with direct gaps over 1.2 eV, it missed the refractive index measured below the gap by 3% on average."}, "notes": ["The onsets share the error of HSE06's gap. In our tests on 44 magnetic insulators of 3d metals, HSE06 missed the measured gap, mostly an edge of absorption, by 0.7 eV on average, and was usually too wide.", "The remaining notes are on the crystal's structure and ground state.", "r²SCAN binds monovalent Cu in halides too weakly against divalent Cu and the metal, by 0.3 to 0.5 eV for each Cu atom in our tests against measurement. So it makes the real CuCl, CuBr and CuI unstable, and halides with less Cu too stable.", "r²SCAN+U+rVV10 can choose the wrong magnetic order, or give one to a crystal that really has none."], "caution": "Some of these results are doubtful; see the notes after them.", "structure": {"cell": {"a": 6.86, "c": 10.491}, "sites": [["Cs", "4d", 0, 0.5, 0.25], ["Cu", "2a", 0, 0, 0], ["Ni", "2b", 0, 0, 0.5], ["Cl", "4e", 0, 0, 0.2825], ["Cl", "8h", 0.2379, 0.2379, 0]], "relaxed_in": "r²SCAN+U+rVV10 (U = 2.4 eV on Ni)", "starting_structure": "a calculated one from the Alexandria database"}, "values": {"refractive_index_at_long_wavelengths": 1.99, "electronic_permittivity": 3.96, "refractive_index_at_589_nm": 2.16, "refractive_index_at_589_nm_by_polarisation": {"across c": 2.28, "along c": 1.92}, "birefringence_at_long_wavelengths": 0.207, "birefringence_at_589_nm": 0.357, "abbe_number": null, "onset_of_direct_absorption_at_1_per_μm_eV": 2.71, "onset_above_band_gap_eV": 0.33, "onset_of_direct_absorption_at_10_per_μm_eV": 2.75, "direct_absorption_at_589_nm_per_μm": 0, "efficiency_of_an_ideal_solar_cell_0.5_μm_thick_by_direct_absorption_percent": 7.8}, "ground_state": {"method": "r²SCAN+U+rVV10", "program": "dft", "energy_above_hull_meV_per_atom": 48, "magnetic_order": "antiferromagnetic", "kind_of_order_is_decided_in_this_method": false}, "notes_on_the_results": {"notes": ["Every transition is moved up by 1.40 eV, which makes the least direct gap 2.47 eV, as in HSE06. The band gap in HSE06 is 2.37 eV, and without phonons nothing is absorbed between the two.", "The transition across r²SCAN+U+rVV10's least direct gap is forbidden or nearly so: its Kane energy 2|p|²/m is under 0.01 eV. The first transition at that point whose mean Kane energy is 1 eV or more lies 1.98 eV higher.", "Some polarisation reaches 1 per μm at 2.70 eV, and at 2.82 eV all of them do, a spread of 0.12 eV. By axis, it is first reached at 2.70 eV across c and 2.82 eV along c.", "Up to 9 eV, the mean ε₂, smoothed by 0.1 eV, has peaks of 4.4 at 3.0 eV, 2.6 at 4.3 eV and 1.1 at 7.2 eV.", "The mean index rises by 0.2956 from 656 to 486 nm, for an Abbe number of 3.9, which doesn't count, since the crystal absorbs at or near those wavelengths.", "Sunlight (AM1.5G) offers 7.8 mA/cm² above the band gap of 2.37 eV, of which a film 500 nm thick on a mirror, with no reflection at its front, absorbs 4.1 by direct transitions. With only the radiative loss of a perfect absorber with that gap, a film's efficiency would be 7.8%. That is as uncertain as the absorption near the edge.", "The shift exceeds the gap that it corrects, so the strength of the absorption near the edge is uncertain. Where that absorption is strong, the index is uncertain too, even at long wavelengths. In a magnet one shift for all transitions is crude, and those within an ion's own shell, which colour many such crystals, are missing.", "The remaining notes are on the crystal's structure and ground state.", "The crystal's relaxation moved far from the starting structure.", "Against the structure on which the magnetic orders were first compared, the lowest one's relaxation strains the crystal by up to 5.4% and shifts atoms by up to 0.22 Å.", "The crystal has moments on Cu, which has no U, and in our tests on such compounds the gap in r²SCAN+U+rVV10 was typically a third of HSE06's."]}, "run_times": {"this_property": ["HSE06 single point with band energies (20 atoms, 16 k-points, bands at 3 k-points, spin-polarised): 56 s on 16 vCPUs (Intel Xeon).", "r²SCAN+U+rVV10 single point with independent-particle optics (20 atoms, 192 k-points, 96-point k-mesh for the optics, 197 bands, k·p interpolation between the k-points, spin-polarised): 2.6 min on 16 vCPUs (Intel Xeon).", "r²SCAN+U+rVV10 single point with independent-particle optics (20 atoms, 192 k-points, 1 k-point for the optics, 40 empty bands, spin-polarised): 86 s on 16 vCPUs (Intel Xeon).", "Together these used 79 vCPU-minutes."]}}